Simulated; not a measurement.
{"formula": "V2OF7", "space_group": "Cm", "property": "electronic permittivity and Born charges", "method": {"name": "HSE06 perturbation theory, with the ions held, on the structure from r²SCAN+U+rVV10 (U = 1 eV on V), in its magnetic order", "program": "dft", "known_error": "In our tests of HSE06 on 15 magnetic insulators, beside four in which it gave no value or didn't finish, the electronic permittivity was typically 6% from the measured one, and no crystal's mean error was much over 10%, except in two compounds of Eu, whose values were 20 and 51% too high, but no tested crystal was made of layers or chains."}, "notes": ["The indices and the reflectance, at normal incidence, hold well below the gap and above the vibrations, and the polarisability is by Clausius and Mossotti's relation. A single permittivity is a mean over directions, and the single index and the reflectance follow from the mean electronic permittivity. The principal indices are listed lowest first, and the birefringence is their spread.", "Tensors have x along a and y in the plane of a and b, and a Born tensor is that of the atom at its site's listed position, with a row for each direction of the field. An element's sites are numbered in the structure's order.", "The structure's stability wasn't tested in HSE06.", "The remaining notes are on the crystal's structure and ground state.", "In our tests on five chlorides and bromides, the gap in r²SCAN with a U was up to 1.5 eV too narrow. We have tested no fluoride, whose gap may be several eV too narrow.", "r²SCAN+U+rVV10 can choose the wrong magnetic order, or give one to a crystal that really has none.", "A U can give moments to a compound with one d electron that really has none, as it does the metal SrVO₃, and VO₂, whose ions really pair."], "caution": "The crystal's structure or ground state is in some doubt; see the notes after the results.", "structure": {"cell": {"a": 9.655, "b": 5.97, "c": 6.713, "beta": 133.16}, "sites": [["V", "2a", 0, 0, 0], ["V", "2a", 0.0295, 0, 0.5396], ["O", "2a", 0.2203, 0, 0.8459], ["F", "2a", 0.1388, 0, 0.3848], ["F", "2a", 0.7896, 0, 0.9306], ["F", "2a", 0.8692, 0, 0.6156], ["F", "4b", 0.0725, 0.269, 0.0251], ["F", "4b", 0.4554, 0.2282, 0.4212]], "relaxed_in": "r²SCAN+U+rVV10 (U = 1 eV on V)", "starting_structure": "a calculated one from the Alexandria database"}, "values": {"electronic_permittivity": 2.27, "refractive_index": 1.51, "principal_refractive_indices": [1.449, 1.519, 1.551], "birefringence": 0.103, "reflectance_below_the_gap": 0.041, "electronic_polarisability_Å3_per_formula_unit": 10.0, "electronic_permittivity_tensor": [[2.21, 0, -0.15], [0, 2.31, 0], [-0.15, 0, 2.29]], "born_charges_e": [{"site": "V1", "mean": 3.82, "tensor": [[3.36, 0, -1.12], [0, 4.15, 0], [-0.58, 0, 3.97]]}, {"site": "V2", "mean": 3.59, "tensor": [[3.89, 0, -0.55], [0, 3.52, 0], [-1.14, 0, 3.36]]}, {"site": "O", "mean": -0.78, "tensor": [[-0.62, 0, -0.11], [0, -0.25, 0], [-0.1, 0, -1.45]]}, {"site": "F1", "mean": -1.16, "tensor": [[-1.35, 0, 0.98], [0, -0.44, 0], [0.94, 0, -1.68]]}, {"site": "F2", "mean": -0.86, "tensor": [[-1.41, 0, -0.07], [0, -0.52, 0], [-0.11, 0, -0.65]]}, {"site": "F3", "mean": -1.09, "tensor": [[-1.56, 0, 0.74], [0, -0.42, 0], [0.8, 0, -1.29]]}, {"site": "F4", "mean": -0.91, "tensor": [[-0.58, -0.39, 0.06], [-0.43, -1.6, -0.13], [0.03, -0.09, -0.55]]}, {"site": "F5", "mean": -0.86, "tensor": [[-0.57, -0.15, 0.01], [-0.17, -1.42, -0.5], [0.07, -0.52, -0.58]]}]}, "ground_state": {"method": "r²SCAN+U+rVV10", "program": "dft", "energy_above_hull_meV_per_atom": 74, "magnetic_order": "ferromagnetic", "kind_of_order_is_decided_in_this_method": false}, "notes_on_the_results": {"notes": ["The remaining notes are on the crystal's structure and ground state.", "Another structure of this formula, one from the Materials Project in space group Pc, lies 47 meV per atom below the crystal.", "The magnetic order is undecided, since the lowest states are too close to rank with confidence.", "The gap depends on the order: in r²SCAN+U+rVV10 and on the same k-points, another state, with opposed spins and no net moment, has a gap that is 0.11 eV wider."]}, "run_times": {"this_property": ["HSE06 single point (10 atoms, 3×3×3 k-mesh, spin-polarised): 55 s on 16 vCPUs (Intel Xeon).", "HSE06 DFPT permittivity and Born charges with their ground state (10 atoms, 3×3×3 k-mesh, further k-points of its own for the field's response, spin-polarised): 3.9 min on 16 vCPUs (Intel Xeon).", "Together these used 77 vCPU-minutes."]}}